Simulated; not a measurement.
{"formula": "CsK2Na3Cl6", "space_group": "C2/m", "property": "effective masses", "method": {"name": "r²SCAN+rVV10 without spin–orbit coupling or phonons, as the bare bands' conductivity masses, averaged over each edge's carriers at 300 K", "program": "The DFT code and BoltzTraP2 26.3.1", "known_error": "In our tests against HSE06 with spin–orbit coupling, r²SCAN's mean masses were 8% off for the electrons of 12 semiconductors and 13% off for the holes of nine, which were mostly too light."}, "notes": ["A carrier's mass is the harmonic mean over directions.", "The distance to the next band is the least at one k-point, among the states within 0.1 eV of the edge.", "Coordinates of k are in the reciprocal axes of the conventional cell.", "The remaining notes are on the crystal's structure and ground state.", "The gap of a halide in r²SCAN+rVV10 is typically 25 to 35% too narrow, by our tests."], "structure": {"cell": {"a": 18.741, "b": 4.195, "c": 8.674, "beta": 105.2}, "sites": [["Cs", "2a", 0, 0, 0], ["K", "4i", 0.3329, 0, 0.6656], ["Na", "2c", 0, 0, 0.5], ["Na", "4i", 0.3328, 0, 0.1735], ["Cl", "4i", 0.1619, 0, 0.5952], ["Cl", "4i", 0.1801, 0, 0.0727], ["Cl", "4i", 0.4923, 0, 0.2875]], "relaxed_in": "r²SCAN+rVV10", "starting_structure": "a calculated one from the Alexandria database"}, "values": {"electron_mass_mₑ": 0.44, "electron_masses_by_direction_mₑ": {"along b": 0.42, "at 8° from the normal to the bc plane": 0.44, "at 8° from c": 0.45}, "electron_density_of_states_mass_mₑ": 0.43, "effective_density_of_conduction_states_at_300_K_per_cm3": 7.1e+18, "conduction_bottom_at": "Γ", "distance_to_the_next_conduction_band_eV": 0.72, "hole_mass_mₑ": 2.2, "hole_masses_by_direction_mₑ": {"along c": 0.93, "along b": 4.3, "normal to the bc plane": 30}, "hole_density_of_states_mass_mₑ": 5.8, "effective_density_of_valence_states_at_300_K_per_cm3": 3.5e+20, "valence_top_at": "zone-boundary point k = (0.5, 0.5, −0.5)", "distance_to_the_next_valence_band_eV": 0.02}, "ground_state": {"method": "r²SCAN+rVV10", "program": "dft", "energy_above_hull_meV_per_atom": 51, "magnetic_order": "none"}, "notes_on_the_results": {"notes": ["The valence band comes within 0.02 eV of its top at Γ too."]}, "run_times": {"this_property": ["r²SCAN+rVV10 single point with band energies, 5 runs (12 atoms, 36 k-points): from 10 s (bands at 50 k-points) to 26 s (bands at 320 k-points) on 16 vCPUs (Intel Xeon), summing to 87 s.", "r²SCAN+rVV10 single point with band energies (12 atoms, 36 k-points, bands at 5 k-points): 10 s on 4 vCPUs (Intel Xeon).", "BoltzTraP2, band interpolation and Boltzmann transport (12 atoms, 11 bands, 565 irreducible k-points): 23 s on 4 vCPUs (Intel Xeon).", "Together these used 25 vCPU-minutes."]}}